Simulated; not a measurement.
{"formula": "MnFeCo2", "space_group": "P4/mmm", "property": "plasma frequency and Fermi velocity", "method": {"name": "r²SCAN", "program": "The DFT code and BoltzTraP2 26.3.1", "known_error": "In our tests on 28 metals, its plasma frequencies missed the measured ones by 13% in the median and were mostly too high, most of all in the magnets Fe and FeSn, at 1.7 and 2.6 times the measured."}, "notes": ["BoltzTraP2 interpolated the bands from 972 irreducible k-points. The sums over the Fermi surface are at 300 K, without spin–orbit coupling. The plasma frequency is Drude's, unscreened. All electrons are taken to have one mean free path λ, which isn't calculated. Correlations that make electrons heavier are left out.", "These are the figures of the magnetic order that is given, and can change much with that order.", "The remaining notes are on the crystal's structure and ground state.", "r²SCAN puts the magnetic metals Cr, Fe and Co too low in energy beside many of their compounds, so one that has been made can seem unstable, most of all where that element is among its competing phases.", "r²SCAN can give a metal moments that are too large, or that the real one lacks, and can choose the wrong order."], "caution": "The crystal's structure or ground state is in some doubt; see the notes after the results.", "structure": {"cell": {"a": 4.023, "c": 2.838}, "sites": [["Mn", "1a", 0, 0, 0], ["Fe", "1c", 0.5, 0.5, 0], ["Co", "2e", 0, 0.5, 0.5]], "relaxed_in": "r²SCAN", "starting_structure": "a calculated one from the Alexandria database"}, "values": {"plasma_frequency_eV": 4.48, "rms_fermi_velocity_1e5_m_per_s": 5.36, "resistivity_times_mean_free_path_1e-16_ohm_m2": 14.9, "lowest_plasma_frequency_eV": 4.42, "highest_plasma_frequency_eV": 4.6, "resistivity_times_mean_free_path_along_best_axis_1e-16_ohm_m2": 13.8, "resistivity_times_mean_free_path_along_worst_axis_1e-16_ohm_m2": 15.6, "spin_polarisation_of_current_percent": 89}, "ground_state": {"method": "r²SCAN", "program": "dft", "energy_above_hull_meV_per_atom": 15, "magnetic_order": "ferromagnetic"}, "notes_on_the_results": {"notes": ["The plasma frequency is 4.42 eV in the ab plane and 4.60 along c, with a root mean square of 4.48.", "The resistivity times λ is 15.6 × 10⁻¹⁶ Ω m² in the ab plane and 13.8 along c, with a harmonic mean of 14.9.", "The mean plasma frequency is 4.36 eV for the majority spin and 1.05 eV for the minority spin, which add in squares. In these sums the two spins have 0.23 and 0.08 states per eV and atom, with root-mean-square velocities of 6.07 and 2.45 × 10⁵ m/s. With one relaxation time, the current's spin polarisation is 89%, in favour of the majority spin.", "The remaining notes are on the crystal's structure and ground state.", "The crystal's relaxation moved far from the starting structure."]}, "run_times": {"this_property": ["r²SCAN single point with band energies, 6 runs (4 atoms, 4,608 k-points, spin-polarised): from 11 s (bands at 486 k-points) to 17 s (bands at 320 k-points) on 16 vCPUs (AMD EPYC), summing to 87 s.", "BoltzTraP2, band interpolation and Boltzmann transport, 3 runs (4 atoms, 15 bands): from 23 s (164 irreducible k-points) to 26 s (972 irreducible k-points) on 4 vCPUs (AMD EPYC), summing to 73 s.", "Together these used 28 vCPU-minutes."]}}